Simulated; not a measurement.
{"formula": "Rb3Ho2TmO6", "space_group": "C2/m", "property": "band gap", "method": {"name": "HSE06, without phonons or spin–orbit coupling", "program": "our DFT code", "known_error": "In our tests on crystals other than halides to which it gave 4 to 6 eV, HSE06 missed 14 measured band gaps by 0.4 eV on average, nearly always too narrow, and 28 edges of absorption by as much, either way."}, "notes": ["HSE06's band edges were sought on its k-mesh, at points where the ground state's bands lie at or near their edges, and where its own levels pointed to a narrower gap. So a place that symmetry doesn't fix is usually taken from those bands, and is only rough.", "Real 4f levels can lie within the gap, and absorb light below it.", "Coordinates of k are in the reciprocal axes of the conventional cell.", "The remaining notes are on the crystal's structure and ground state.", "Ho and Tm are calculated as trivalent, with their 4f electrons held in the core, so those moments and levels are left out. Their PAW files are pslibrary's, regenerated with an added f projector that was set by agreement with VASP.", "Tm's empty 4f level may really lie below the conduction band, and narrow the gap."], "structure": {"cell": {"a": 5.961, "b": 10.324, "c": 6.792, "beta": 107.01}, "sites": [["Rb", "2a", 0, 0, 0], ["Rb", "4g", 0, 0.3335, 0], ["Ho", "4h", 0, 0.1667, 0.5], ["Tm", "2d", 0, 0.5, 0.5], ["O", "4i", 0.2277, 0, 0.6743], ["O", "8j", 0.2233, 0.3348, 0.6743]], "relaxed_in": "r²SCAN", "starting_structure": "a calculated one from the Alexandria database"}, "values": {"band_gap_eV": 5.12, "gap_type": "indirect", "valence_top_at": "Γ", "conduction_bottom_at": "zone-boundary point k = (0, 1, 0)", "least_direct_gap_eV": 5.22, "least_direct_gap_at": "near k = (0.5, 0.41, −0.5)"}, "ground_state": {"method": "r²SCAN", "program": "our DFT code", "energy_above_hull_meV_per_atom": 2, "band_gap_eV": 4.13, "magnetic_order_without_4f_moments": "none"}, "run_times": {"this_property": ["Our DFT code, HSE06 single point with band energies (12 atoms, 30 k-points, bands at 8 k-points): 3.0 min on 16 vCPUs (Intel Xeon)."]}}